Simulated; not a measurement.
{"title": "Co-reactant's ligand exchange, on α-cristobalite SiO₂(101) with 4.9 single silanols per nm²: first WCl₅ binds at O–H and loses Cl as HCl; and in this step H₂ replaces the grafted group's Cl with H, releasing HCl", "sort": "co-reactant's ligand exchange", "process": "Steps of this sort occur in a co-reactant's half-cycle of atomic layer deposition. These molecules and this surface are one of many combinations that were calculated for comparison, and need not be a working process.", "equation": "O–WCl₄* + H₂ → O–WHCl₃* + HCl", "notation": "A star marks what is bound to the surface. The atoms before a grafted atom count the surface's hydrogens that its ligands have taken, and it may be bonded to more.", "surface": "α-cristobalite SiO₂(101) with 4.9 single silanols per nm², carrying the product of O–H* + WCl₅ → O–WCl₄* + HCl. Its W atom is bonded to one O and one OH of the face's own", "molecules": ["WCl₅, tungsten pentachloride", "H₂, hydrogen", "HCl, hydrogen chloride"], "series": [{"series": "on α-cristobalite SiO₂(101) with 4.9 single silanols per nm²: first MCl₅ binds at O–H and loses Cl as HCl; and in this step H₂ replaces the grafted group's Cl with H, releasing HCl", "what_changes": "the central atom M", "here": "W"}, {"series": "on α-cristobalite SiO₂(101) with 4.9 single silanols per nm²: first WCl₅ binds at O–H and loses Cl as HCl; and in this step HY replaces the grafted group's Cl with Y, releasing HCl", "what_changes": "the molecule HY", "here": "H₂"}], "method": {"slab": "The slab was cut from the bulk crystal, with two sheets of tetrahedra. Its lowest layers are held at the bulk's places, and their cut bonds are capped with H. Its top was annealed with the learned potential PET-MAD-S 1.6, and r²SCAN+rVV10 then chose among several forms. The cell has r²SCAN+rVV10's own lattice constants. For this record DFT relaxed all but the 40 held atoms of the slab's 116 (WSi₃₂H₁₅O₆₄Cl₄), in a periodic cell of 12.86 by 12.86 Å at 99° (1.63 nm²) that is 27.5 Å high.", "dft": "Plane-wave PAW DFT in our DFT code, with a cutoff of 540 eV (around which the plane waves fade out), the Γ point alone, Gaussian smearing of 0.01 eV and a dipole correction. Each gas is one molecule in a box, at the same cutoff. Structures were converged on r²SCAN+rVV10's own forces, to 0.03 eV/Å unless a doubt says otherwise, by our optimiser, in which a learned potential only chooses the next point. Each energy is then a single point with a search for lower electronic states, magnetic ones included. The values in HSE06-D3(BJ), rev-vdW-DF2 and RPBE are such single points on r²SCAN+rVV10's structures, and not those methods' own minima or saddles. RPBE has no dispersion term, so can put a state that dispersion binds, as it does a large adsorbed molecule, far too high.", "search": "Paths were searched with the potential PET-MAD (PET-MAD-S 1.6, learned from r²SCAN without spin), with D3(BJ) added. From 4 choices of reacting atoms it relaxed 224 poses with the bonds half made, tried to climb from 34 of them to saddles, and drove the bonds from 20 other starts, and found 40 paths, repeats included. A second learned potential made 156 further searches for saddles and relaxed 200 poses of the adsorbed gas. The path that is given began as the second potential's proposal. 6 of the lowest paths were then tried in DFT. The record gives one that runs downhill from the gas if there is one, and otherwise the lowest, preferring those without side reactions. Each saddle has a negative curvature in DFT, and was followed down on both sides. A lower path, or another reaction altogether, may exist. Any barrier between the gas and the path's start wasn't searched for in DFT.", "clusters": "A value “on a cluster” is the slab's in HSE06-D3(BJ), plus the named method's less HSE06-D3(BJ)'s on H7Cl4O2SiW, which is cut from each structure around the reacting atoms, with H on its 4 cut bonds. A gas is its own cluster. Those runs are our DFT code's, all-electron and scalar-relativistic, with the functionals in x2c-TZVPPall with added diffuse functions, and with no counterpoise correction. Whatever the cluster leaves out, such as most of a molecule's binding by dispersion, stays the hybrid's. As a test of the cut, the change from r²SCAN+rVV10 to HSE06-D3(BJ) in the barrier differs by 0.00 eV between cluster and slab, or 0% of that value.", "zero_point_terms": "They are harmonic, from the vibrations of 10 atoms at and around the reacting bonds, with all the others held. Each is for r²SCAN+rVV10's own states, and needn't suit a method whose value is between others.", "warnings": "The optimiser's points go through the program's interface for dynamics, which can warn of a trajectory's energy whenever the search jumps to an unrelated structure. A real change of electronic state at a given structure shows against its single point, and is then listed as a doubt."}, "known_errors": ["This sort of step missed our check against measurements. Against 4 measured apparent activation energies, of silanes with silica's OH and of water with Al–CH₃, with zero-point terms added, r²SCAN+rVV10 was off by 0.27 eV on average (31% of their mean size), and too low in 2. On the same structures the error was 0.26 eV (30%) in HSE06-D3(BJ), 0.28 eV (33%) in rev-vdW-DF2, 0.48 eV (56%) in RPBE. Of 5 differences over 0.3 eV between those cases, r²SCAN+rVV10 had the right sign in 3, and was off by 0.45 eV (55%) on average. One reference was measured in supercritical CO₂, and one is our slope through two measured rates. No barrier of a metal precursor, or on a nitride, was checked. As a rough test of energies, one molecule's ligand exchanges in r²SCAN+rVV10 released this share of a whole cycle's measured heat, which includes the film's condensation: 72% for Al₂O₃.", "In 97 random steps of this kind, searched with one potential, a second search with twice the tries found a path more than 0.1 eV lower, or one with no barrier, in 16, where barriers averaged 0.9 eV. Three slower ones hadn't ended, and neither search can find a mechanism that wasn't among its routes.", "On our structures, mostly of non-metals, VASP's single points repeated 133 of r²SCAN+rVV10's barriers to 0.008 eV on average (1% of their mean size), and 159 reaction energies to 0.012 eV (1%). A finer k-mesh moved such values by under 0.01 eV on average (under 1%), and by 0.17 eV at most.", "Energies are electronic ones, extrapolated to no smearing, with no zero-point, thermal or entropy terms and no spin–orbit coupling. They hold for this slab and coverage, and the slab's size wasn't varied for this case."], "reacting_bonds": {"site_and_mechanism": "at the grafted W, with the molecule's hydrogen going straight to the Cl", "bonds_to_form": ["H118–Cl114", "W112–H117"], "bonds_to_break": ["H117–H118"], "bonds_free_to_break_or_stay": ["W112–Cl114"]}, "outcome": "One saddle was found on the path. The path's largest rise is from the adsorbed complex to the products apart.", "values": [{"quantity": "barrier", "definition": "The energy of the saddle less that of the adsorbed complex. The path itself starts 0.19 eV above the latter, and no barrier between those two was calculated.", "eV": {"r²SCAN+rVV10": 1.07, "HSE06-D3(BJ)": 0.95, "rev-vdW-DF2": 1.08, "RPBE": 0.85, "ωB97M-V on a cluster": 1.15}, "agreement": "The slab's 3 methods with dispersion span 0.13 eV, or 12% of r²SCAN+rVV10's value.", "zero_point_term_to_add_eV": {"r²SCAN+rVV10": 0.01}}, {"quantity": "saddle's energy from the gas", "definition": "The energy of the saddle less that of the reactants apart. It's negative where the saddle lies below the gas's level.", "eV": {"r²SCAN+rVV10": 0.98, "HSE06-D3(BJ)": 0.83, "rev-vdW-DF2": 1.0, "RPBE": 0.87, "ωB97M-V on a cluster": 1.04}, "agreement": "The slab's 3 methods with dispersion agree on the sign, and span 0.17 eV, or 17% of r²SCAN+rVV10's value. RPBE, without dispersion, has the same sign as r²SCAN+rVV10.", "zero_point_term_to_add_eV": {"r²SCAN+rVV10": 0.07}}, {"quantity": "reverse barrier", "definition": "The energy of the saddle less that of the path's end.", "eV": {"r²SCAN+rVV10": 0.2, "HSE06-D3(BJ)": 0.29, "rev-vdW-DF2": 0.18, "RPBE": 0.19, "ωB97M-V on a cluster": 0.46}, "agreement": "The slab's 3 methods with dispersion span 0.11 eV, or 55% of r²SCAN+rVV10's value.", "zero_point_term_to_add_eV": {"r²SCAN+rVV10": -0.04}}, {"quantity": "largest rise", "definition": "Each method's own largest rise from one state to a later one, between the reactants and the products, among the states that it calculated. In r²SCAN+rVV10 it's from the adsorbed complex to the products apart.", "eV": {"r²SCAN+rVV10": 1.18, "HSE06-D3(BJ)": 0.95, "rev-vdW-DF2": 1.13, "RPBE": 0.87, "ωB97M-V on a cluster": 1.15}, "agreement": "The slab's 3 methods with dispersion span 0.23 eV, or 19% of r²SCAN+rVV10's value.", "zero_point_term_to_add_eV": {"r²SCAN+rVV10": -0.01}}, {"quantity": "adsorption energy", "definition": "The energy of the adsorbed complex less that of the reactants apart. It's negative where the gas binds, before it reacts. Only places near the reacting sites were searched.", "eV": {"r²SCAN+rVV10": -0.09, "HSE06-D3(BJ)": -0.11, "rev-vdW-DF2": -0.08, "RPBE": 0.02, "ωB97M-V on a cluster": -0.11}, "agreement": "The slab's 3 methods with dispersion agree on the sign, and span 0.03 eV.", "zero_point_term_to_add_eV": {"r²SCAN+rVV10": 0.07}}, {"quantity": "reaction energy", "definition": "The energy of the products apart less that of the reactants apart. It's negative where the step releases energy. The surface after was relaxed from this path's end, and may not be in its lowest form.", "eV": {"r²SCAN+rVV10": 1.09, "HSE06-D3(BJ)": 0.8, "rev-vdW-DF2": 1.05, "RPBE": 0.36, "ωB97M-V on a cluster": 0.83}, "agreement": "The slab's 3 methods with dispersion agree on the sign, and span 0.29 eV, or 27% of r²SCAN+rVV10's value. RPBE, without dispersion, has the same sign as r²SCAN+rVV10.", "zero_point_term_to_add_eV": {"r²SCAN+rVV10": 0.05}}, {"quantity": "reaction energy to the lowest product found", "definition": "The same equation's energy, to the lowest product of a separate search over sites and conformers, which a learned potential proposed and DFT relaxed. No path to that product was calculated. This case's series take this value. Its route or site, before it relaxed: at the grafted W, with the molecule's hydrogen going straight to the Cl. In it W112 is bonded to H117, O98, Cl116, Cl114, Cl115 and O104; H117 is bonded to W112. It's the lower of the two in r²SCAN+rVV10, but in HSE06-D3(BJ) and RPBE the product of the plain reaction energy lies lower.", "eV": {"r²SCAN+rVV10": 1.01, "HSE06-D3(BJ)": 0.87, "rev-vdW-DF2": 1.01, "RPBE": 0.7}, "agreement": "The slab's 3 methods with dispersion agree on the sign, and span 0.14 eV, or 14% of r²SCAN+rVV10's value. RPBE, without dispersion, has the same sign as r²SCAN+rVV10."}, {"quantity": "reaction energy before anything leaves", "definition": "The energy of the path's end less that of the reactants apart.", "eV": {"r²SCAN+rVV10": 0.78, "HSE06-D3(BJ)": 0.55, "rev-vdW-DF2": 0.82, "RPBE": 0.68, "ωB97M-V on a cluster": 0.58}, "agreement": "The slab's 3 methods with dispersion agree on the sign, and span 0.27 eV, or 35% of r²SCAN+rVV10's value. RPBE, without dispersion, has the same sign as r²SCAN+rVV10.", "zero_point_term_to_add_eV": {"r²SCAN+rVV10": 0.11}}, {"quantity": "desorption energy of what leaves", "definition": "The energy of the products apart less that of the path's end. It includes the surface's relaxation afterwards, and no barrier to it was searched for.", "eV": {"r²SCAN+rVV10": 0.32, "HSE06-D3(BJ)": 0.26, "rev-vdW-DF2": 0.23, "RPBE": -0.32, "ωB97M-V on a cluster": 0.25}, "agreement": "The slab's 3 methods with dispersion agree on the sign, and span 0.09 eV, or 28% of r²SCAN+rVV10's value. RPBE, without dispersion, has the opposite sign to r²SCAN+rVV10.", "zero_point_term_to_add_eV": {"r²SCAN+rVV10": -0.06}}], "rate_constants": {"about": "log₁₀ of rates in s⁻¹ over one saddle at one site, by harmonic transition-state theory. Each takes its method's energies, and r²SCAN+rVV10's quantum vibrations of the atoms that the zero-point terms cover, with those under 50 cm⁻¹ raised to that. The spread is that of the methods with dispersion. It isn't the whole error, since tunnelling, other paths, anharmonic motion and the other atoms' entropy are left out. None is given where a barrier is too low for the theory, or from a molecule that the method binds by under 3kT. They haven't been checked against measurements, and aren't rates of growth or etching.", "tables": [{"of": "From the gas over the saddle. It's for a free site and an ideal gas at 1 Torr, and holds while adsorbed molecules mostly desorb again. None is given where they would mostly fill the site. The products lie above this saddle, so the whole step can be far slower.", "rates": [{"celsius": 100, "log10_per_second": {"r²SCAN+rVV10": -8.9, "HSE06-D3(BJ)": -7.0, "rev-vdW-DF2": -9.2, "RPBE": -7.5, "ωB97M-V on a cluster": -9.8}, "spread_in_decades": 2.8}, {"celsius": 200, "log10_per_second": {"r²SCAN+rVV10": -6.1, "HSE06-D3(BJ)": -4.5, "rev-vdW-DF2": -6.3, "RPBE": -4.9, "ωB97M-V on a cluster": -6.7}, "spread_in_decades": 2.2}, {"celsius": 300, "log10_per_second": {"r²SCAN+rVV10": -4.2, "HSE06-D3(BJ)": -2.9, "rev-vdW-DF2": -4.4, "RPBE": -3.2, "ωB97M-V on a cluster": -4.8}, "spread_in_decades": 1.9}, {"celsius": 400, "log10_per_second": {"r²SCAN+rVV10": -2.9, "HSE06-D3(BJ)": -1.8, "rev-vdW-DF2": -3.0, "RPBE": -2.1, "ωB97M-V on a cluster": -3.4}, "spread_in_decades": 1.6}]}, {"of": "Backwards from the path's end over the saddle. The molecule can desorb instead, so this doesn't rank gases by how readily they react.", "rates": [{"celsius": 100, "log10_per_second": {"r²SCAN+rVV10": 9.6, "HSE06-D3(BJ)": 8.4, "rev-vdW-DF2": 9.9, "RPBE": null, "ωB97M-V on a cluster": 6.0}, "spread_in_decades": 3.9}, {"celsius": 200, "log10_per_second": {"r²SCAN+rVV10": 10.0, "HSE06-D3(BJ)": 9.1, "rev-vdW-DF2": 10.2, "RPBE": null, "ωB97M-V on a cluster": 7.2}, "spread_in_decades": 3.0}, {"celsius": 300, "log10_per_second": {"r²SCAN+rVV10": 10.2, "HSE06-D3(BJ)": 9.5, "rev-vdW-DF2": 10.4, "RPBE": null, "ωB97M-V on a cluster": 7.9}, "spread_in_decades": 2.5}, {"celsius": 400, "log10_per_second": {"r²SCAN+rVV10": 10.4, "HSE06-D3(BJ)": 9.8, "rev-vdW-DF2": null, "RPBE": null, "ωB97M-V on a cluster": 8.4}}]}]}, "notes": ["HSE06-D3(BJ)'s values, and those on a cluster that build on them, are less sure, since the program warned of the saddle (dispersion reference change)."], "states": {"about": "All of these are r²SCAN+rVV10's, unless a key names another method. An atom's number is its place in the cell, and a bonded neighbour is any atom within about 1.3 times the sum of the covalent radii, which at a saddle can be a mere contact. Energies count from the surface before the step, with any arriving gas far away. An imaginary wavenumber is from DFT's curvature along a direction that the optimiser's model gave, so its size is a lower limit. Stiff vibrations are the harmonic ones above 1300 cm⁻¹, of the atoms around the reacting bonds alone. Atoms' moments are Hirshfeld's. A slab's gap and edges are those of the whole thin slab at its k-points, surface states and underside included, so they aren't the material's own. Where a molecule has no bound empty level, its LUMO is a state of its box. The dipole is the whole cell's, and is positive where its positive end is on top.", "in_order": [{"state": "the surface before the step", "is": "a minimum", "lengths_Å": {"W112–Cl114": 2.33}, "stiff_vibrations_per_cm": [3472], "bonded_neighbours_Å": {"W112": "O98 1.86, O104 2.32, Cl113 2.25, Cl116 2.28, Cl114 2.33, Cl115 2.36", "Cl114": "W112 2.33"}, "bader_charges_e": {"W112": 2.48, "Cl114": -0.52}, "moments_muB": {"cell": 1.0, "W112": 0.74}, "gap_eV": {"r²SCAN+rVV10": 0.96, "HSE06-D3(BJ)": 2.03}, "band_edges_from_the_vacuum_eV": {"r²SCAN+rVV10": {"highest_filled": -5.93, "lowest_empty": -4.97}, "HSE06-D3(BJ)": {"highest_filled": -6.7, "lowest_empty": -4.67}}, "dipole_e_Å": -0.51}, {"state": "the arriving gas", "is": "a molecule of H₂", "lengths_Å": {"H117–H118": 0.74}, "stiff_vibrations_per_cm": [4432], "bonded_neighbours_Å": {"H117": "H118 0.74", "H118": "H117 0.74"}, "bader_charges_e": {"H117": 0.0, "H118": 0.0}, "homo_lumo_gap_eV": {"r²SCAN+rVV10": 10.91, "HSE06-D3(BJ)": 11.49}}, {"state": "the adsorbed complex", "is": "a minimum off the path, the lowest that was found with the gas whole, which may lie at another site", "energy_eV": -0.09, "lengths_Å": {"H117–H118": 0.75, "H117–H111": 2.38, "H118–H111": 2.42}, "stiff_vibrations_per_cm": [3479, 4370], "bonded_neighbours_Å": {"H111": "O107 0.96", "H117": "H118 0.75", "H118": "H117 0.75"}, "bader_charges_e": {"H111": 0.62, "H117": 0.01, "H118": -0.01, "sum over the atoms from the gas": 0.0}, "moments_muB": {"cell": 1.0, "W112": 0.75}, "gap_eV": {"r²SCAN+rVV10": 0.97, "HSE06-D3(BJ)": 2.04}, "dipole_e_Å": -0.46}, {"state": "the path's start", "is": "a minimum", "energy_eV": 0.1, "lengths_Å": {"H118–Cl114": 2.68, "W112–H117": 2.39, "H117–H118": 0.76, "W112–Cl114": 2.3}, "other_bonds_since_the_reactants": "O104–W112 parted"}, {"state": "the saddle", "is": "a saddle", "energy_eV": 0.98, "lengths_Å": {"H118–Cl114": 1.45, "W112–H117": 1.79, "H117–H118": 1.1, "W112–Cl114": 2.71}, "angles_deg": {"H117–H118–Cl114": 155, "W112–Cl114–H118": 51, "H118–H117–W112": 91, "Cl114–W112–H117": 63}, "imaginary_wavenumber_per_cm": 152, "stiff_vibrations_per_cm": [1379, 1837, 3808], "bonded_neighbours_Å": {"W112": "H117 1.79, H118 2.11, O98 1.81, Cl115 2.27, Cl116 2.30, Cl113 2.30, Cl114 2.71", "Cl114": "H118 1.45, W112 2.71", "H117": "W112 1.79", "H118": "Cl114 1.45, W112 2.11"}, "bader_charges_e": {"W112": 2.34, "Cl114": -0.42, "H117": -0.31, "H118": 0.33}, "moments_muB": {"cell": 1.0, "W112": 0.74}, "gap_eV": {"r²SCAN+rVV10": 1.43, "HSE06-D3(BJ)": 2.51}, "dipole_e_Å": -0.13, "other_bonds_since_the_reactants": "O104–W112 parted"}, {"state": "the path's end", "is": "a minimum", "energy_eV": 0.78, "lengths_Å": {"H118–Cl114": 1.29, "W112–H117": 1.69, "H117–H118": 2.86, "W112–Cl114": 2.97}, "stiff_vibrations_per_cm": [2068, 2874, 3776], "bonded_neighbours_Å": {"W112": "H117 1.69, O98 1.83, Cl115 2.26, Cl113 2.30, Cl116 2.31, Cl114 2.97", "Cl114": "H118 1.29, W112 2.97", "H117": "W112 1.69", "H118": "Cl114 1.29"}, "bader_charges_e": {"W112": 2.27, "Cl114": -0.27, "H117": -0.28, "H118": 0.34}, "moments_muB": {"cell": 1.0, "W112": 0.75}, "gap_eV": {"r²SCAN+rVV10": 1.27, "HSE06-D3(BJ)": 2.35}, "dipole_e_Å": -0.2, "other_bonds_since_the_reactants": "O104–W112 parted"}, {"state": "the surface after the step", "is": "a minimum", "lengths_Å": {"W112–H117": 1.68}, "stiff_vibrations_per_cm": [2075, 3770], "bonded_neighbours_Å": {"W112": "H117 1.68, O98 1.79, Cl115 2.28, Cl116 2.30, Cl113 2.31", "H117": "W112 1.68"}, "bader_charges_e": {"W112": 2.26, "H117": -0.25}, "moments_muB": {"cell": 1.0, "W112": 0.76}, "gap_eV": {"r²SCAN+rVV10": 1.28, "HSE06-D3(BJ)": 2.37}, "band_edges_from_the_vacuum_eV": {"r²SCAN+rVV10": {"highest_filled": -5.82, "lowest_empty": -4.54}, "HSE06-D3(BJ)": {"highest_filled": -6.54, "lowest_empty": -4.17}}, "dipole_e_Å": -0.26, "other_bonds_since_the_reactants": "O104–W112 parted"}, {"state": "the leaving gas", "is": "a molecule of HCl", "lengths_Å": {"H118–Cl114": 1.28}, "stiff_vibrations_per_cm": [2969], "bonded_neighbours_Å": {"Cl114": "H118 1.28", "H118": "Cl114 1.28"}, "bader_charges_e": {"Cl114": -0.29, "H118": 0.29}, "homo_lumo_gap_eV": {"r²SCAN+rVV10": 7.77, "HSE06-D3(BJ)": 8.29}}]}, "structures": {"about": "Positions in Å of the reacting groups and the atoms that hold them, with the vacuum along +z. The slab is periodic in its plane, so two bonded atoms may be printed a cell apart. The minima and saddles are r²SCAN+rVV10's.", "the path's start": "O98 1.22 11.20 13.77; W112 1.08 10.99 15.53; Cl113 -0.76 12.29 16.04; Cl114 -0.30 9.15 15.65; Cl115 2.40 12.72 16.34; Cl116 2.87 9.58 15.91; H117 1.15 10.98 17.92; H118 0.70 10.38 17.80", "the saddle": "O98 1.27 11.19 13.83; W112 1.21 11.13 15.64; Cl113 -0.65 12.39 16.15; Cl114 -0.41 9.04 15.06; Cl115 2.54 12.84 16.32; Cl116 2.91 9.66 16.10; H117 0.54 10.23 17.03; H118 0.01 9.55 16.36", "the path's end": "O98 1.21 11.18 13.82; W112 1.22 11.23 15.66; Cl113 -0.72 12.40 16.06; Cl114 -0.47 8.88 14.99; Cl115 2.52 12.90 16.45; Cl116 2.92 9.70 16.00; H117 0.57 10.30 16.90; H118 0.55 8.09 15.08"}, "run_times": ["search for the lowest product with the learned potential PET-MAD and D3(BJ), 2 runs (118 atoms): 368 to 399 s each on 16 vCPUs (AMD EPYC).", "first guesses at the step's saddles with the learned potential PET-MAD and D3(BJ), 2 runs (118 atoms): 334 to 503 s each on 16 vCPUs (AMD EPYC).", "relaxations with a learned potential, and not DFT, 3 runs (116 to 118 atoms): 20 to 29 s each on one shared H100.", "checks of the proposed structures with the learned potential PET-MAD and D3(BJ), 3 runs (118 atoms): 37 to 223 s each on 8 vCPUs (Intel Xeon).", "r²SCAN+rVV10 relaxation in our DFT code, with the learned potential PET-MAD choosing the steps, 16 runs (112 to 118 atoms): 32 to 506 s each on 16 vCPUs (AMD EPYC, Intel Xeon).", "r²SCAN+rVV10 single point in our DFT code, with a search for lower electronic states, 19 runs (112 to 118 atoms): 43 to 232 s each on 16 vCPUs (AMD EPYC, Intel Xeon).", "r²SCAN+rVV10 relaxation of a molecule in our DFT code, with the learned potential PET-MAD choosing the steps, 3 runs (2 to 6 atoms): 12 to 123 s each on 8 vCPUs (AMD EPYC, Intel Xeon).", "r²SCAN+rVV10 single point of a molecule in our DFT code, with a search for lower electronic states, 3 runs (2 to 6 atoms): 14 to 49 s each on 8 vCPUs (AMD EPYC).", "search for the step's paths with the learned potential PET-MAD and D3(BJ) (118 atoms): 5,137 s on 16 vCPUs (AMD EPYC).", "searches for saddles and their ends with a learned potential, and not DFT, 3 runs (118 atoms): 21 to 232 s each on one shared H100.", "turning groups about their bonds, with no energies: 2 s on 4 vCPUs (AMD EPYC).", "r²SCAN+rVV10 search for saddles and their ends in our DFT code, with the learned potential PET-MAD choosing the steps (118 atoms): 7,674 s on 16 vCPUs (Intel Xeon).", "rev-vdW-DF2 single point in our DFT code, with a search for lower electronic states, 2 runs (116 atoms): 67 to 86 s each on 16 vCPUs (AMD EPYC).", "RPBE single point in our DFT code, with a search for lower electronic states, 2 runs (116 atoms): 72 to 76 s each on 16 vCPUs (AMD EPYC, Intel Xeon 6975P-C).", "HSE06-D3(BJ) single point in our DFT code, with a search for lower electronic states, 2 runs (116 atoms): 20 to 30 s each on one H100.", "rev-vdW-DF2 single point of a molecule in our DFT code, with a search for lower electronic states, 2 runs (2 atoms): 12 to 13 s each on 8 vCPUs (AMD EPYC).", "RPBE single point of a molecule in our DFT code, with a search for lower electronic states, 2 runs (2 atoms): 5 to 9 s each on 8 vCPUs (AMD EPYC).", "HSE06-D3(BJ) single point of a molecule in our DFT code, with a search for lower electronic states, 2 runs (2 atoms): 12 to 14 s each on 8 vCPUs (AMD EPYC).", "rev-vdW-DF2 single points on 4 structures in our DFT code, with a search for lower electronic states (118 atoms): 342 s on 16 vCPUs (AMD EPYC).", "RPBE single points on 4 structures in our DFT code, with a search for lower electronic states (118 atoms): 356 s on 16 vCPUs (Intel Xeon 6975P-C).", "HSE06-D3(BJ) single points on 4 structures in our DFT code, with a search for lower electronic states (118 atoms): 72 s on one H100.", "r²SCAN+rVV10 force constants by finite differences in our DFT code, 5 runs (116 to 118 atoms): 701 to 2,943 s each on 16 vCPUs (AMD EPYC, AMD EPYC 9755, Intel Xeon, Intel Xeon Platinum 8259CL).", "r²SCAN+rVV10 force constants by finite differences in our DFT code, 2 runs (2 atoms): 25 to 28 s each on 8 vCPUs (AMD EPYC).", "single points of a molecule or a capped cluster in HSE06-D3(BJ), ωB97M-V, r²SCAN+rVV10, in a triple-zeta basis, in our DFT code, 7 runs (2 to 15 atoms): 5 to 173 s each on 8 vCPUs (AMD EPYC, Intel Xeon)."]}